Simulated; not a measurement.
{"formula": "Ta3C2", "space_group": "R-3m", "property": "phonon-limited electrical resistivity", "method": {"name": "Harmonic phonons and their coupling to the electrons by linear response in PBEsol, with spin–orbit coupling, and then the Boltzmann equation, whose result our own script scales to the converged plasma energy", "program": "dft", "known_error": "In our tests on 16 heavy metals it gave 0.6 to 1.3 times the measured resistivities, and typically 0.85 times."}, "notes": ["The mesh of phonons stands for a supercell 12 Å wide. The electrons' smearing of 0.4 eV, with which the phonons were calculated, can hide a weak charge-density wave. For the sums over the Fermi surface, the phonons and their coupling were interpolated onto a much denser mesh.", "The resistivity that is given without an axis is the inverse of the conductivity's mean over directions, the mean free path is a mean too, and the plasma energy a root mean square.", "In our tests on 19 superconductors, which were without spin–orbit coupling, λ in PBEsol missed the value inferred from experiment by a factor of 1.4 on average.", "It's in PBEsol since we don't run r²SCAN's linear response with spin–orbit coupling."], "caution": "Some of these results are doubtful; see the notes after them.", "structure": {"cell": {"a": 3.134, "c": 22.419}, "sites": [["Ta", "3a", 0, 0, 0], ["Ta", "6c", 0, 0, 0.2207], ["C", "6c", 0, 0, 0.3919]], "relaxed_in": "r²SCAN", "starting_structure": "a calculated one from the Alexandria database"}, "values": {"resistivity_300K_microohm_cm": 14, "resistivity_by_axis_300K_microohm_cm": {"a": 19, "c": 9.3}, "resistivity_rise_300K_percent_per_K": 0.43, "resistivity_77K_microohm_cm": 1.7, "resistivity_of_8nm_wire_along_best_of_three_axes_300K_microohm_cm": 21, "current_weighted_mean_free_path_300K_nm": 9.8, "drude_lifetime_300K_fs": 14, "electronic_thermal_conductivity_by_wiedemann_franz_300K_W_per_m_K": 52, "plasma_energy_eV": 5.0, "plasma_energy_by_axis_eV": {"a": 4.3, "c": 6.2}, "root_mean_square_fermi_speed_1e6_m_per_s": 0.68, "states_of_both_spins_at_fermi_level_per_eV_per_atom": 0.26, "electron_phonon_coupling_lambda": 0.35, "transport_electron_phonon_coupling": 0.36, "phonon_energy_below_which_half_of_the_transport_coupling_lies_meV": 21, "phonon_energy_below_which_half_of_the_resistivity_at_77K_lies_meV": 18}, "ground_state": {"method": "r²SCAN", "program": "dft", "energy_above_hull_meV_per_atom": 3, "magnetic_order": "none"}, "notes_on_the_results": {"notes": ["The values aren't for the structure given, but for the one to which it relaxes again in PBEsol without spin–orbit coupling, where its volume is 1.4% smaller.", "In μΩ cm, the resistivity is 1207 times the transport coupling, λ_tr, over the square of the plasma energy in eV, times 0.83 for how fully 300 K excites the phonons, and times 0.99 for the rest: the current favours the states that scatter least, and the bands change within kT of the Fermi level. The rise with temperature and the value at 77 K are by Ziman's formula, which at 77 K lay 10 to 80% above the full Boltzmann equation in our tests.", "The wire is a square one along c, the best of three directions at right angles, whose walls scatter every electron diffusely. Wires in other directions may differ: in our two tests on cubic metals, they gave up to 7% more in NiAl, and about twice as much in ReO₃.", "The mean free path isn't scaled to the converged plasma energy, and its convergence with the mesh for the Fermi surface wasn't checked. With an eighth of the points on the mesh for the Fermi surface, the resistivity comes out within 1%, and the wire's differs by under 1%. The full mesh's density of states is within 3% of the converged one. The phonons' own mesh wasn't refined. The phonons were calculated directly at none of the wavevectors that would double the primitive cell, so an instability there could be missed."]}, "run_times": {"this_property": ["PBEsol single point, 2 runs (5 atoms): 5 s (169 k-points) and 10 s (1,728 k-points) on 4 vCPUs (Intel Xeon).", "PBEsol relaxation (5 atoms, 722 k-points, 6 steps): 11 s on 4 vCPUs (Intel Xeon).", "PBEsol+SOC DFPT electron–phonon coupling with its ground state, Boltzmann resistivity and Eliashberg equations (5 atoms, 675 k-points, 25-point q-mesh, 12,800-point fine k- and q-mesh): 92 min on 60 vCPUs (Intel Xeon).", "Together these used 92 vCPU-hours."]}}